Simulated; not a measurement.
{"formula": "Y3CrSe6", "space_group": "Pnnm", "property": "relaxed structure and formation energy", "method": {"name": "r²SCAN", "program": "dft", "known_error": "On compounds other than oxides and halides in our tests, it missed measured formation enthalpies by 0.06 eV per atom and volumes by 1.6% on average. Its competing phases and elements may have used any of our builds. Put on one zero, their energies agreed within 0.13 meV per atom in nine of ten, but about one magnetic run in fifty ended in another state."}, "notes": ["A learned potential took the relaxation's first steps, and DFT finished it. No distortion of lower symmetry was looked for, except any that an order of spins or orbitals brings, so the crystal may be unstable against one.", "The hull is built from a list of measured and predicted phases of these elements, in the same method. Most of those were relaxed by a learned potential and then loosely by DFT, which in a few left the potential's cell as it was.", "In our tests the cohesive energies of 22 transition metals missed by 0.4 eV per atom on average, and a compound carries its elements' errors in proportion.", "A label such as Y1 counts that element's sites, in the structure's order.", "Our list of phases has no other structure of this formula, so none was compared.", "r²SCAN can choose the wrong magnetic order, or give one to a crystal that really has none."], "caution": "Some of these results are doubtful; see the notes after them.", "values": {"formation_energy_eV_per_atom": -1.835, "energy_above_hull_meV_per_atom": 22, "cohesive_energy_eV_per_atom": 4.94, "band_gap_eV": 0.59, "gap_is_direct": false, "least_direct_gap_eV": 0.63, "density_g_per_cm3": 5.72, "volume_Å3_per_atom": 23.0, "magnetic_order": "ferromagnetic", "kind_of_order_is_decided_in_this_method": false, "net_moment_μB_per_formula_unit": 3.0, "dimensions_of_bonding": 3, "is_polar": false, "nearest_neighbours_Å": {"Cr–Se": 2.48, "Y–Se": 2.84}, "neighbours": {"Y1": "8 Se at 2.88 to 3.28 Å [1 more Se at 3.89 Å]", "Y2": "7 Se at 2.84 to 2.99 Å", "Y3": "8 Se at 2.90 to 3.06 Å", "Cr1 and Cr2": "6 Se at 2.48 to 2.61 Å [CrSe₆ octahedron, angles 81 to 99°]", "Se1 and Se4": "5 Y at 2.86 to 3.15 Å", "Se2": "1 Cr at 2.48 Å and 3 Y (1 at 2.84 and 2 at 2.90 Å)", "Se3": "1 Cr at 2.55 Å and 4 Y (2 at 2.91 and 2 at 2.98 Å)", "Se5 and Se6": "2 Cr at 2.58 to 2.61 Å (97 to 99° apart) and 3 Y at 2.95 to 3.28 Å"}, "shortest_distances_of_other_pairs_Å": {"Y–Cr": 3.77, "Y–Y": 3.89, "Cr–Cr": 3.93}, "lowest_mixture_of_other_formulas": [{"formula": "Y2Se3", "space_group": "Fddd", "share_of_atoms": 0.75, "formation_energy_eV_per_atom": -2.198, "structure_is_from": "the Materials Project"}, {"formula": "Cr2Se3", "space_group": "R-3", "share_of_atoms": 0.25, "formation_energy_eV_per_atom": -0.834, "structure_is_from": "the Materials Project"}], "energy_above_that_mixture_meV_per_atom": 22}, "structure": {"cell": {"a": 13.94, "b": 16.79, "c": 3.93}, "sites": [["Y", "4g", 0.2436, 0.0979, 0], ["Y", "4g", 0.3183, 0.8524, 0], ["Y", "4g", 0.4507, 0.2776, 0], ["Cr", "2a", 0, 0, 0], ["Cr", "2c", 0, 0.5, 0], ["Se", "4g", 0.1048, 0.2462, 0], ["Se", "4g", 0.1195, 0.8903, 0], ["Se", "4g", 0.1812, 0.4799, 0], ["Se", "4g", 0.1889, 0.7101, 0], ["Se", "4g", 0.4175, 0.5766, 0], ["Se", "4g", 0.4788, 0.0981, 0]], "relaxed_in": "r²SCAN", "before_relaxation": {"source": "a guess, made by putting other elements into another crystal's structure, and relaxing or resizing it with learned potentials", "space_group": "Pnnm", "cell": {"a": 13.925, "b": 16.759, "c": 3.932}, "sites": [["Y", "4g", 0.2431, 0.0968, 0], ["Y", "4g", 0.3197, 0.8518, 0], ["Y", "4g", 0.4491, 0.2784, 0], ["Cr", "2a", 0, 0, 0], ["Cr", "2c", 0, 0.5, 0], ["Se", "4g", 0.1026, 0.2462, 0], ["Se", "4g", 0.1212, 0.8915, 0], ["Se", "4g", 0.1806, 0.4791, 0], ["Se", "4g", 0.1899, 0.7098, 0], ["Se", "4g", 0.4177, 0.5768, 0], ["Se", "4g", 0.4777, 0.0981, 0]]}}, "notes_on_the_results": {"notes": ["Through its 8 Se, Y1 shares faces with 3 Y, edges with 5 Y and 3 Cr, and corners with 5 Y and 2 Cr. Through its 7 Se, Y2 shares a face with 1 Y, edges with 7 Y and 2 Cr, and corners with 5 Y and 1 Cr. Through its 8 Se, Y3 shares faces with 4 Y, edges with 4 Y and 2 Cr, and corners with 4 Y and 2 Cr. Through its 6 Se, Cr1 shares edges with 6 Y and 2 Cr, and corners with 6 Y. Through its 6 Se, Cr2 shares edges with 8 Y and 2 Cr, and corners with 4 Y.", "The formation energy is relative to hcp Y (ferromagnetic in r²SCAN, unlike the real metal; the moments lower that metal by about 40 meV per Y atom), antiferromagnetic bcc Cr and trigonal Se.", "The relaxed crystal is itself among the listed phases, one built by analogy with a form of Tb₃CrSe₆.", "The magnetic order is undecided, since the lowest states are too close to rank with confidence.", "The gap depends on the order: in r²SCAN and on the same k-points, another state, with opposed spins and no net moment, has a gap that is 0.08 eV wider.", "The band gap runs from the top of the valence bands at Γ in the majority spin to the bottom of the conduction bands at Γ in the other. The least direct gap within one spin lies at Γ.", "Without a U, the gap in r²SCAN of a compound with moments on an open d shell can be several times too narrow."]}, "run_times": {"relaxation_and_ground_state": ["The learned potential PET-OMat, first guess at the structure, which DFT may not use (40 atoms): 11 s on 4 vCPUs (AMD EPYC).", "r²SCAN single point, 20 runs: from 17 s (40 atoms, 24 k-points, spin-polarised, light settings) to 3.7 min (80 atoms, 20 k-points, spin-polarised, light settings) on 16 vCPUs, summing to 29 min.", "r²SCAN relaxation (40 atoms, 24 k-points, spin-polarised, 6 steps): 95 s on 16 vCPUs (Intel Xeon).", "r²SCAN single point with band energies, 2 runs (40 atoms, 60 k-points, spin-polarised): 58 s (bands at 4 k-points) and 2.5 min (bands at 57 k-points) on 16 vCPUs (Intel Xeon).", "Together these used 9.1 vCPU-hours."]}}